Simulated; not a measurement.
{"formula": "In2O3", "space_group": "Ia-3", "property": "point defect", "of": {"defect": "As on In's site", "site": ["In", "8a", 0, 0, 0]}, "method": {"name": "r²SCAN supercell at one k-point, searched from several starting structures in PBEsol, corrected for its size, and set against HSE06's band edges, with the energies of the states that are stable or nearly so from a larger supercell of 160 atoms", "program": "VASP 6.6.1, with our DFT code for the band edges and the permittivity, and pydefect 0.10.1 for the correction", "known_error": "This sort of defect wasn't checked systematically, but donors' levels deeper than 0.1 eV were 0.4 eV from measured ones on average, and anion vacancies' 0.6 eV; formation energies were 0.5 eV off for Schottky and Frenkel pairs, nearly all in halides, and a like calculation of neutral oxygen vacancies was 0.8 eV off; those tests had no larger supercell."}, "notes": ["Only the nearest neighbours are listed, so longer bonds may be left out. An element's sites are numbered in the order in which the structure lists them. HSE06 often makes so wide a gap too narrow, by a few tenths of an eV or, in the widest, by over 2 eV, so levels may lie further from one edge or both than is given, and one just inside the true gap may be missed. The edges' error also passes into the formation energies of charged states, and of those with a shallow or localised carrier.", "The remaining notes are on the crystal's structure and ground state.", "The gap of an oxide of Zn, Cd, In or tetravalent Sn in r²SCAN is often half the real one."], "caution": "Some of these results are doubtful; see the notes after them.", "structure": {"cell": {"a": 10.158}, "sites": [["In", "8a", 0, 0, 0], ["In", "24d", 0.2839, 0, 0.25], ["O", "48e", 0.0954, 0.1402, 0.6321]], "relaxed_in": "r²SCAN", "starting_structure": "a measured one from the Crystallography Open Database"}, "values": {"host_band_gap_eV": 2.6, "stable_charges": [2, 1], "further_charges_may_be_stable": true, "transition_levels": [{"charges": "+2/+1", "above_valence_band_eV": null, "below_conduction_band_eV": null}], "formation_energy_with_fermi_level_at_valence_band_top_eV": {"+2": -3.92, "+1": null}, "formation_energy_with_fermi_level_in_mid_gap_eV": -1.33, "growth_for_these_energies": {"favours_the_defect": "most", "chemical_potentials_from_elements_at_0_K_eV": {"As": -0.46, "In": -1.92}, "in_equilibrium_with": ["solid As₂O₃ from the Materials Project"]}}, "ground_state": {"method": "r²SCAN", "program": "our DFT code", "energy_above_hull_meV_per_atom": 0, "magnetic_order": "none"}, "notes_on_the_results": {"notes": ["Charges from +2 to 0 were calculated, in a supercell of 80 atoms whose images lie 10.2 Å apart. There, at one mean-value k-point, away from Γ, VASP relaxed 23 defect structures with PBEsol, and then, with r²SCAN, the best at each charge that the defect held. A relaxation stops, often at its first step in the second functional, once it is predicted to gain under 4 meV more in the first or 8 meV in the second, and that gain is counted. One that runs out of steps may have up to 50 meV left. The size correction (after Kumagai and Oba) uses a static permittivity of 10.5. Each of two sites of In had its own search through the charges. The numbers here are for the site In1, on which the defect costs least in PBEsol at a charge of +2.", "Aligned by the mean electrostatic potential, HSE06's valence-band top lies 0.72 eV below r²SCAN's, and its conduction-band bottom 0.21 eV above r²SCAN's, whose gap is 1.66 eV with the supercell's settings. Unless it is said below, a deep level stays put while those edges move, so its depth changes by that edge's shift.", "With r²SCAN, VASP also relaxed the states that are stable or nearly so in a larger supercell, of 160 atoms whose images lie 14.4 Å apart, and corrected them likewise. That changed their energies by −0.10 eV at +2 and +0.04 eV at 0. The results include those changes, while the structures and any other state's energy are the first cell's. Counting from the valence-band top, the first cell alone gave (+2/+1) not settled; (+1/0) not settled.", "The level (+2/+1) isn't settled: at a charge of +1, the search for a trapped electron found only one that has at most a quarter of its orbital on any one atom, and whose depth this method can't give. It isn't known whether the defect can turn negative.", "At a charge of +2, it has 6 O at 1.89 Å, where In had 6 O at 2.18 Å.", "The levels on the other site are only for information, and are from r²SCAN's energies in the first supercell, counted from HSE06's valence-band top. On In2 it costs 0.28 eV more in mid-gap, and has (+2/0) unsettled at 2.48 eV. So a lower state on another site may have been missed.", "These further numbers aren't settled. A state at a charge of +1 isn't counted, since a carrier might trap itself more deeply. If it is counted, then by r²SCAN's own states, at +2, +1 and 0, the metastable (+1/0) lies 0.20 eV below the conduction-band bottom, and (+2/+1) lies 0.30 eV inside the conduction band. A carrier in a wide orbital is counted from its band edge there, and moves with it from r²SCAN to HSE06. The energy of an electron in a wide orbital depends on the cell. At its one k-point, the perfect crystal's lowest empty level lies 0.92 eV above the conduction-band bottom. At a charge of +1 the search for a trapped electron found one that is bound by 0.18 eV, but only 20% of it lies on its leading atom. The distortion that traps the electron costs 0.84 eV, so that its light would peak at 1.58 eV.", "Whether a charge more negative than +1 is stable isn't known, since that turns on an energy that this method can't give.", "These numbers aren't settled, and are only for information. With the Fermi level at the valence-band top, the formation energy came out at −1.43 eV or less at a charge of +1 and 1.14 eV or less at 0. A bound isn't a run's energy, but that of the next charge with a weakly bound carrier added.", "O₂ is taken as no richer than at 1000 K and 1 bar, and all else is at 0 K. With the Fermi level less than 1.96 eV above the valence-band top its energy is below zero, so it would form until it had pushed the Fermi level back.", "This defect has settled charges or levels only in r²SCAN, so no other functional confirms them. The defect wasn't calculated in DD-RSH-CAM.", "Across a series of dopants on In's site in this crystal, r²SCAN and HSE06 mostly agree on the trend of the levels that both give as values. Among 13 dopants, 40 pairs of those levels have the same charges and lie at least 5% of the gap apart in some functional, and both put 38 of these pairs in the same order. That leaves out any level that one of them doesn't settle, on which they may agree less. On whether a dopant can turn positive, negative, both or neither anywhere in the gap, they agree for 12 of the 14 whose stable charges both give. DD-RSH-CAM has too few of those levels to be compared."]}, "run_times": {"this_property": ["Our DFT code, r²SCAN single point (40 atoms, 3×3×3 k-mesh): 7 s on 4 vCPUs (AMD EPYC).", "Our DFT code, HSE06 single point with band energies (40 atoms, 3×3×3 k-mesh, bands at 4 k-points): 1.7 min on 32 vCPUs (AMD EPYC).", "Our DFT code, r²SCAN single point with band energies (40 atoms, 32 k-points, bands at 4 k-points): 18 s on 4 vCPUs (AMD EPYC).", "Our DFT code, r²SCAN DFPT Γ-point phonons, permittivity and Born charges with their ground state (40 atoms, 3×3×3 k-mesh, further k-points of its own for the field's response): 2.6 min on 16 vCPUs (AMD EPYC).", "pydefect, finite-size charge corrections, 22 runs: 2 to 4 s each on 4 vCPUs (Intel Xeon), summing to 58 s.", "Its runs, timed or not, include those on the perfect crystal, and any on an element, but not those behind its hull of competing phases."]}}